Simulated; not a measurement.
{"series": "the reactions of one O vacancy (at O186, a vacancy of O) in a stack of amorphous ZrO₂ on amorphous Al₂O₃, by the reagent", "what_changes": "the reagent", "about": "These values are gathered from the members' own records, and the series may have further members that aren't given here. A pair of members is compared in the methods that have both. The methods disagree on it if two put it in opposite orders, each by more than any stated margin, and it's otherwise too close to tell if one is within that margin. Signs are counted likewise. A percentage is null where the mean size is within the margin. Agreement between methods doesn't show that they're right.", "quantities": [{"quantity": "the barrier from the start, in eV", "methods_and_checks": [{"for": ["H that leaves", "a proton that strips its H"], "about": "Plane-wave PAW DFT, with waves that fade out about a cutoff of 510 eV and end at 561, the one k-point (¼, ¼, ¼) and 0.01 eV of Gaussian smearing. A learned potential proposed each route, and r²SCAN and HSE06 each relaxed its ends and its elastic band, unless a member's note says otherwise. The other hybrids are single points on HSE06's path, and the other functionals on r²SCAN's. Each member has its own lowest route, so the partner atoms can differ, as well as what the series changes. A route has a start and an end. Each is this route's own local minimum, with the reactants or the products side by side, and their lowest form can lie well under it. Against 10 measured activation energies of H₂'s reaction with dangling bonds and of the H's loss, with zero-point terms, HSE06 was 0.35 eV off on average (16% of their size). That missed our marks, but beat predicting no change between like cases. The others' mean misses were: HISS 0.36 eV (17%), r²SCAN 0.39 eV (18%). At the Si and Ge of a channel, its barriers counted from H₂ in the gas were on average 0.33 eV too low (21%), and its energies to free an H atom 0.48 eV too high (18%). Some of the measured barriers count from H₂ dissolved in the oxide, which could move that first error by 0.1 eV (6%) either way. Those are all in Si, SiGe, SiC or SiO₂, and no other material's, passivant's or step's energy was checked."}, {"for": ["H₂"], "about": "Plane-wave PAW DFT, with waves that fade out about a cutoff of 510 eV and end at 561, the one k-point (¼, ¼, ¼) and 0.01 eV of Gaussian smearing. A learned potential proposed each route, and r²SCAN and HSE06 each relaxed its ends and its elastic band, unless a member's note says otherwise. The other hybrids are single points on HSE06's path, and the other functionals on r²SCAN's. Each member has its own lowest route, so the partner atoms can differ, as well as what the series changes. A route has a start and an end. Each is this route's own local minimum, with the reactants or the products side by side, and their lowest form can lie well under it. A site alone was relaxed once from the clean stack's structure, with no search for lower forms. Against 10 measured activation energies of H₂'s reaction with dangling bonds and of the H's loss, with zero-point terms, HSE06 was 0.35 eV off on average (16% of their size). That missed our marks, but beat predicting no change between like cases. The others' mean misses were: HISS 0.36 eV (17%), r²SCAN 0.39 eV (18%). At the Si and Ge of a channel, its barriers counted from H₂ in the gas were on average 0.33 eV too low (21%), and its energies to free an H atom 0.48 eV too high (18%). Some of the measured barriers count from H₂ dissolved in the oxide, which could move that first error by 0.1 eV (6%) either way. Those are all in Si, SiGe, SiC or SiO₂, and no other material's, passivant's or step's energy was checked."}], "members": [{"member": "H that leaves", "note": "The step is H in the O vacancy → the vacancy + H on a nearby anion, in a cell of charge +1. The two paths differ in whether O96–Al146 changes, so some of the functionals' spread may come from that.", "HSE06": 1.46, "HISS": 1.68, "r²SCAN": 1.49}, {"member": "H₂", "note": "The step is the O vacancy + H₂ → 2 H on its cations.", "HSE06": 0.55, "HISS": 0.57, "r²SCAN": 0.51, "r²SCAN+rVV10": 0.52, "RPBE": 0.61}, {"member": "a proton that strips its H", "note": "The step is H in the O vacancy + H on a nearby anion → the vacancy + H₂, in a cell of charge +2. In HSE06 O224 has left its own site at the end, and lies 0.3 Å from the vacancy's. So the vacancy has moved, and the energies that use the end include that move. In r²SCAN the end reacted as it relaxed, so it was relaxed again with Al164–H251, Al157–H251 and Al149–H251 held apart, at about a learned potential's distance. It is no minimum, and energies that count from it depend on that distance. The two paths differ in whether O60–Al151, Al137–O224, Al157–H251, Al164–O174, O60–Al137, Al135–O174, Al161–O173 and Al164–O224 change, so some of the functionals' spread may come from that. HSE06's end relaxed to another structure than r²SCAN's, with an atom over 0.7 Å away, so their reaction energies and the barriers from there can't be compared."}]}, {"quantity": "the reverse barrier, in eV", "methods_and_checks": [{"for": ["H that leaves", "a proton that strips its H"], "about": "Plane-wave PAW DFT, with waves that fade out about a cutoff of 510 eV and end at 561, the one k-point (¼, ¼, ¼) and 0.01 eV of Gaussian smearing. A learned potential proposed each route, and r²SCAN and HSE06 each relaxed its ends and its elastic band, unless a member's note says otherwise. The other hybrids are single points on HSE06's path, and the other functionals on r²SCAN's. Each member has its own lowest route, so the partner atoms can differ, as well as what the series changes. A route has a start and an end. Each is this route's own local minimum, with the reactants or the products side by side, and their lowest form can lie well under it. Against 10 measured activation energies of H₂'s reaction with dangling bonds and of the H's loss, with zero-point terms, HSE06 was 0.35 eV off on average (16% of their size). That missed our marks, but beat predicting no change between like cases. The others' mean misses were: HISS 0.36 eV (17%), r²SCAN 0.39 eV (18%). At the Si and Ge of a channel, its barriers counted from H₂ in the gas were on average 0.33 eV too low (21%), and its energies to free an H atom 0.48 eV too high (18%). Some of the measured barriers count from H₂ dissolved in the oxide, which could move that first error by 0.1 eV (6%) either way. Those are all in Si, SiGe, SiC or SiO₂, and no other material's, passivant's or step's energy was checked."}, {"for": ["H₂"], "about": "Plane-wave PAW DFT, with waves that fade out about a cutoff of 510 eV and end at 561, the one k-point (¼, ¼, ¼) and 0.01 eV of Gaussian smearing. A learned potential proposed each route, and r²SCAN and HSE06 each relaxed its ends and its elastic band, unless a member's note says otherwise. The other hybrids are single points on HSE06's path, and the other functionals on r²SCAN's. Each member has its own lowest route, so the partner atoms can differ, as well as what the series changes. A route has a start and an end. Each is this route's own local minimum, with the reactants or the products side by side, and their lowest form can lie well under it. A site alone was relaxed once from the clean stack's structure, with no search for lower forms. Against 10 measured activation energies of H₂'s reaction with dangling bonds and of the H's loss, with zero-point terms, HSE06 was 0.35 eV off on average (16% of their size). That missed our marks, but beat predicting no change between like cases. The others' mean misses were: HISS 0.36 eV (17%), r²SCAN 0.39 eV (18%). At the Si and Ge of a channel, its barriers counted from H₂ in the gas were on average 0.33 eV too low (21%), and its energies to free an H atom 0.48 eV too high (18%). Some of the measured barriers count from H₂ dissolved in the oxide, which could move that first error by 0.1 eV (6%) either way. Those are all in Si, SiGe, SiC or SiO₂, and no other material's, passivant's or step's energy was checked."}], "members": [{"member": "H that leaves", "note": "The step is H in the O vacancy → the vacancy + H on a nearby anion, in a cell of charge +1. The two paths differ in whether O96–Al146 changes, so some of the functionals' spread may come from that.", "HISS": 1.24, "r²SCAN": 0.87}, {"member": "H₂", "note": "The step is the O vacancy + H₂ → 2 H on its cations.", "HSE06": 2.1, "HISS": 2.38, "r²SCAN": 2.07, "r²SCAN+rVV10": 2.04, "RPBE": 1.75}, {"member": "a proton that strips its H", "note": "The step is H in the O vacancy + H on a nearby anion → the vacancy + H₂, in a cell of charge +2. The two functionals' paths differ, so only the values on HSE06's are given here. In HSE06 O224 has left its own site at the end, and lies 0.3 Å from the vacancy's. So the vacancy has moved, and the energies that use the end include that move. In r²SCAN the end reacted as it relaxed, so it was relaxed again with Al164–H251, Al157–H251 and Al149–H251 held apart, at about a learned potential's distance. It is no minimum, and energies that count from it depend on that distance. The two paths differ in whether O60–Al151, Al137–O224, Al157–H251, Al164–O174, O60–Al137, Al135–O174, Al161–O173 and Al164–O224 change, so some of the functionals' spread may come from that. HSE06's end relaxed to another structure than r²SCAN's, with an atom over 0.7 Å away, so their reaction energies and the barriers from there can't be compared.", "HSE06": 2.89, "HISS": 3.1}]}, {"quantity": "the reaction energy, in eV", "methods_and_checks": [{"for": ["H that leaves", "a proton that strips its H"], "about": "Plane-wave PAW DFT, with waves that fade out about a cutoff of 510 eV and end at 561, the one k-point (¼, ¼, ¼) and 0.01 eV of Gaussian smearing. A learned potential proposed each route, and r²SCAN and HSE06 each relaxed its ends and its elastic band, unless a member's note says otherwise. The other hybrids are single points on HSE06's path, and the other functionals on r²SCAN's. Each member has its own lowest route, so the partner atoms can differ, as well as what the series changes. A route has a start and an end. Each is this route's own local minimum, with the reactants or the products side by side, and their lowest form can lie well under it. Against 10 measured activation energies of H₂'s reaction with dangling bonds and of the H's loss, with zero-point terms, HSE06 was 0.35 eV off on average (16% of their size). That missed our marks, but beat predicting no change between like cases. The others' mean misses were: HISS 0.36 eV (17%), r²SCAN 0.39 eV (18%). At the Si and Ge of a channel, its barriers counted from H₂ in the gas were on average 0.33 eV too low (21%), and its energies to free an H atom 0.48 eV too high (18%). Some of the measured barriers count from H₂ dissolved in the oxide, which could move that first error by 0.1 eV (6%) either way. Those are all in Si, SiGe, SiC or SiO₂, and no other material's, passivant's or step's energy was checked."}, {"for": ["H₂"], "about": "Plane-wave PAW DFT, with waves that fade out about a cutoff of 510 eV and end at 561, the one k-point (¼, ¼, ¼) and 0.01 eV of Gaussian smearing. A learned potential proposed each route, and r²SCAN and HSE06 each relaxed its ends and its elastic band, unless a member's note says otherwise. The other hybrids are single points on HSE06's path, and the other functionals on r²SCAN's. Each member has its own lowest route, so the partner atoms can differ, as well as what the series changes. A route has a start and an end. Each is this route's own local minimum, with the reactants or the products side by side, and their lowest form can lie well under it. A site alone was relaxed once from the clean stack's structure, with no search for lower forms. Against 10 measured activation energies of H₂'s reaction with dangling bonds and of the H's loss, with zero-point terms, HSE06 was 0.35 eV off on average (16% of their size). That missed our marks, but beat predicting no change between like cases. The others' mean misses were: HISS 0.36 eV (17%), r²SCAN 0.39 eV (18%). At the Si and Ge of a channel, its barriers counted from H₂ in the gas were on average 0.33 eV too low (21%), and its energies to free an H atom 0.48 eV too high (18%). Some of the measured barriers count from H₂ dissolved in the oxide, which could move that first error by 0.1 eV (6%) either way. Those are all in Si, SiGe, SiC or SiO₂, and no other material's, passivant's or step's energy was checked."}], "members": [{"member": "H that leaves", "note": "The step is H in the O vacancy → the vacancy + H on a nearby anion, in a cell of charge +1. The two paths differ in whether O96–Al146 changes, so some of the functionals' spread may come from that.", "HSE06": 0.36, "HISS": 0.44, "r²SCAN": 0.63}, {"member": "H₂", "note": "The step is the O vacancy + H₂ → 2 H on its cations.", "HSE06": -1.55, "HISS": -1.81, "r²SCAN": -1.56, "r²SCAN+rVV10": -1.52, "RPBE": -1.15}, {"member": "a proton that strips its H", "note": "The step is H in the O vacancy + H on a nearby anion → the vacancy + H₂, in a cell of charge +2. The two functionals' paths differ, so only the values on HSE06's are given here. In HSE06 O224 has left its own site at the end, and lies 0.3 Å from the vacancy's. So the vacancy has moved, and the energies that use the end include that move. In r²SCAN the end reacted as it relaxed, so it was relaxed again with Al164–H251, Al157–H251 and Al149–H251 held apart, at about a learned potential's distance. It is no minimum, and energies that count from it depend on that distance. The two paths differ in whether O60–Al151, Al137–O224, Al157–H251, Al164–O174, O60–Al137, Al135–O174, Al161–O173 and Al164–O224 change, so some of the functionals' spread may come from that. HSE06's end relaxed to another structure than r²SCAN's, with an atom over 0.7 Å away, so their reaction energies and the barriers from there can't be compared.", "HISS": -2.0}]}]}